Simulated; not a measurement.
{"formula": "Cu3PS4", "space_group": "Pmn2_1", "property": "Seebeck coefficient against doping and temperature", "of": {"carriers": "electrons"}, "method": {"name": "Boltzmann equation at a constant relaxation time, on HSE06's bands with spin–orbit coupling, as our own script fitted them to its levels and r²SCAN's", "program": "The DFT code and BoltzTraP2 26.3.1", "known_error": "In our only tests with gaps over 1 eV in r²SCAN, on three oxides and TiCoSb, whose gaps reach 2.2 eV, it fell short of all 14 measured coefficients, typically by a third."}, "notes": ["BoltzTraP2 interpolated the bands from 279 k-points that symmetry leaves distinct, and misses further points near the edges by about 2 meV.", "Each mass is that of one parabolic band with as many electrons and the same conductivity or Seebeck coefficient.", "The values without an axis are for grains of all orientations side by side.", "While one sign of carrier conducts, the coefficient depends on how the relaxation time changes with energy, and not on its length. The second set of values has scattering in proportion to the density of states, which in doped crystals missed measurements by more, nearly always falling short, and sometimes had the wrong sign.", "The highest power factor is sought among the dopings of 10¹⁷ to 10²¹ per cm³ that give the coefficient the carriers' own sign, and leave the Fermi level within 0.5 eV of the gap.", "Doping only moves the Fermi level in the static crystal's bands, which is crude at 10²¹ per cm³. Phonon drag and polarons are left out, and whether the crystal can be so doped or so heated isn't calculated.", "The remaining notes are on the crystal's structure and ground state.", "r²SCAN puts Cu's and Ag's filled d levels too high, so such a compound's gap is typically 0.6 to 1.1 eV too narrow, and can close."], "structure": {"cell": {"a": 7.219, "b": 6.291, "c": 6.039}, "sites": [["Cu", "2a", 0, 0.1514, 0], ["Cu", "4b", 0.247, 0.3248, 0.4923], ["P", "2a", 0, 0.8256, 0.5026], ["S", "2a", 0, 0.1355, 0.6231], ["S", "2a", 0, 0.8213, 0.1581], ["S", "4b", 0.2372, 0.668, 0.6182]], "relaxed_in": "r²SCAN", "starting_structure": "a measured one from the Crystallography Open Database"}, "values": {"net_doping_per_cm3": [1e+18, 1e+19, 1e+20, 1e+21], "seebeck_coefficient_microvolt_per_K": {"300 K": [-595, -398, -217, -68], "600 K": [-692, -494, -299, -119], "900 K": [-737, -539, -342, -152]}, "seebeck_coefficient_with_scattering_by_density_of_states_microvolt_per_K": {"300 K": [-494, -299, -131, -44], "600 K": [-620, -423, -234, -83], "900 K": [-683, -485, -290, -116]}, "seebeck_coefficient_by_axis_microvolt_per_K": {"a": {"300 K": [-601, -405, -222, -72], "600 K": [-700, -502, -306, -126], "900 K": [-744, -546, -348, -157]}, "b": {"300 K": [-554, -359, -190, -77], "600 K": [-682, -484, -292, -118], "900 K": [-733, -535, -338, -150]}, "c": {"300 K": [-592, -395, -211, -56], "600 K": [-679, -481, -285, -102], "900 K": [-723, -525, -327, -138]}}, "conductivity_over_relaxation_time_1e18_per_ohm_m_s": {"300 K": [0.037, 0.37, 3.5, 29], "600 K": [0.031, 0.31, 3.0, 26], "900 K": [0.027, 0.27, 2.7, 24]}, "conductivity_over_relaxation_time_by_axis_1e18_per_ohm_m_s": {"a": {"300 K": [0.067, 0.67, 6.5, 57], "600 K": [0.059, 0.59, 5.8, 53], "900 K": [0.053, 0.53, 5.3, 49]}, "b": {"300 K": [0.0075, 0.073, 0.61, 4.7], "600 K": [0.0052, 0.051, 0.49, 4.2], "900 K": [0.0043, 0.043, 0.43, 3.8]}, "c": {"300 K": [0.036, 0.36, 3.4, 25], "600 K": [0.028, 0.28, 2.7, 22], "900 K": [0.023, 0.23, 2.2, 19]}}, "fermi_level_above_the_conduction_band_bottom_eV": {"300 K": [-0.11, -0.05, 0.02, 0.14], "600 K": [-0.28, -0.16, -0.04, 0.13], "900 K": [-0.48, -0.3, -0.12, 0.1]}, "conductivity_mass_in_electron_masses": {"300 K": [0.77, 0.77, 0.8, 0.97], "600 K": [0.91, 0.91, 0.93, 1.1], "900 K": [1.0, 1.0, 1.1, 1.2]}, "seebeck_mass_in_electron_masses": {"300 K": [2.2, 2.2, 2.4, 2.3], "600 K": [2.3, 2.3, 2.3, 2.2], "900 K": [2.2, 2.2, 2.2, 2.1]}, "highest_power_factor_over_relaxation_time_1e10_W_per_m_K2_s": {"300 K": 20, "600 K": 41, "900 K": 56}, "doping_at_that_power_factor_per_cm3": {"300 K": 3e+20, "600 K": 5e+20, "900 K": 7e+20}, "seebeck_coefficient_at_that_power_factor_microvolt_per_K": {"300 K": -143, "600 K": -164, "900 K": -176}, "gap_of_these_bands_eV": 2.24}, "ground_state": {"method": "r²SCAN", "program": "dft", "energy_above_hull_meV_per_atom": 0, "magnetic_order": "none"}, "notes_on_the_results": {"notes": ["The bands are r²SCAN's, corrected by a fit to HSE06's own levels at 38 k-points. Near the edges the fit misses a point that is left out of it by about 4 meV, on average.", "The bands have a gap of 2.24 eV, against a gap of 1.39 eV in r²SCAN with spin–orbit coupling.", "Within 0.3 eV of their bottom, the conduction bands have minima at a point near k = (0, 0, 0.38) (2 valleys), at the zone-boundary point k = (0, 0, 0.5) (one valley, with one spin, 0.06 eV higher) and at Γ (one valley, 0.10 eV higher). Here k is in the reciprocal axes of the conventional cell. Valleys with a barrier of under 15 meV between them count as one. Where the coupling parts the spins, a valley that is named for a point may lie beside it."]}, "run_times": {"this_property": ["r²SCAN+SOC single point with band energies, 8 runs (16 atoms, 36 k-points): from 30 s (bands at 6 k-points) to 4.0 min (bands at 78 k-points) on 16 vCPUs (AMD EPYC), summing to 15 min.", "Gaussian-process model of a hybrid's correction to the bands, 3 runs: 2 to 3 s each on 4 vCPUs (AMD EPYC), summing to 8 s.", "HSE06+SOC single point with band energies, 5 runs (16 atoms, 3×3×3 k-mesh, bands at 6 k-points, light settings): 5.0 to 5.8 min each on 32 vCPUs (Intel Xeon), summing to 27 min.", "BoltzTraP2, band interpolation and Boltzmann transport (16 atoms, 22 bands, 279 irreducible k-points): 8 s on 4 vCPUs (AMD EPYC).", "BoltzTraP2, band interpolation and search for valleys (16 atoms, 22 bands, 279 irreducible k-points): 4 s on 4 vCPUs (AMD EPYC).", "Together these used 18 vCPU-hours."]}}